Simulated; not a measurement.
{"formula": "MnNb3S6", "space_group": "P6_322", "property": "phonon-limited electrical resistivity", "method": {"name": "Harmonic phonons and their coupling to each spin's electrons by linear response in PBEsol, without spin–orbit coupling, and then the Boltzmann equation with the spins held in the ground state's order, whose result our own script scales to the converged plasma energies", "program": "dft", "known_error": "It leaves out magnons and disorder of the spins, and in our tests it gave 0.24 to 0.79 times the measured resistivities of seven magnets that are ordered at 300 K, and Fe's current a polarisation of 21%, against 77% measured in a film (arXiv:2412.20531)."}, "notes": ["The mesh of phonons stands for a supercell 11 Å wide.", "Magnons and disorder of the spins are left out. They add to the resistivity and mix the two spins' currents, the more so the nearer the ordering temperature is, which isn't calculated here.", "A magnet's phonons are interpolated plainly, with no correction from the mesh for the Fermi surface, which can put λ a fifth or more off.", "These numbers are for spins that are held in order, which can itself make directions differ. If the real crystal orders only below 300 K, or not at all, then at 300 K its current isn't polarised, and any disordered moments may scatter more than the phonons do.", "It's in PBEsol since we don't run r²SCAN's linear response on magnets.", "The remaining notes are on the crystal's structure and ground state.", "Without a U, r²SCAN can turn an insulating sulfide or selenide with moments into a metal, as r²SCAN did GaV₄S₈ in our tests, though most such metals had no gap in HSE06 either.", "r²SCAN can give a metal moments that are too large, or that the real one lacks, and can choose the wrong order."], "caution": "Some of these results are doubtful; see the notes after them.", "values": {"resistivity_300K_microohm_cm": 88, "resistivity_by_axis_300K_microohm_cm": {"a": 76, "c": 130}, "current_weighted_mean_free_path_300K_nm": null, "size_of_the_currents_spin_polarisation_percent": null, "carriers_by_spin": {"majority": {"plasma_energy_eV": 1.3, "states_at_fermi_level_per_eV_per_atom": 0.34, "electron_phonon_coupling_lambda": 0.56, "transport_electron_phonon_coupling": 0.61}, "minority": {"plasma_energy_eV": 0.7, "states_at_fermi_level_per_eV_per_atom": 0.025, "electron_phonon_coupling_lambda": 0.049, "transport_electron_phonon_coupling": 0.056}}}, "measured": ["The measured Curie temperature is 40 K (quoted by Battaglia et al., arXiv:cond-mat/0611215, 2006).", "Measured: resistivity 150 μΩ cm (298 K, layered crystal)."], "structure": {"cell": {"a": 5.822, "c": 12.567}, "sites": [["Mn", "2c", "1/3", "2/3", 0.25], ["Nb", "2a", 0, 0, 0], ["Nb", "4f", "1/3", "2/3", 0.5014], ["S", "12i", 0.0015, 0.3325, 0.6239]], "relaxed_in": "r²SCAN", "starting_structure": "a calculated one from the Materials Project"}, "ground_state": {"method": "r²SCAN", "program": "dft", "energy_above_hull_meV_per_atom": 0, "magnetic_order": "ferromagnetic"}, "notes_on_the_results": {"notes": ["The values aren't for the structure given, but for the one to which it relaxes again in PBEsol, where its volume is 7.2% smaller and its cell's proportions change by 3%. The moments within its atoms' spheres are 17% below the ground state's, and its net moment is 4.08 μB per formula unit, against the ground state's 4.29.", "The resistivity that is given without an axis is the inverse of the conductivity's mean over directions, any mean free path is a mean too, and each plasma energy a root mean square. The mean free path, weighted by the current, comes out at 26.8 nm.", "The current is shared between the spins by Ziman's formula, as if only phonons scattered, and no collision flipped a spin. Its polarisation is then −53%.", "One spin has only small pockets, whose carriers have few states of that spin to scatter to. By Ziman's formula they carry 77% of the current and give 99% of the mean free path, and the other spin's own path is 1.34 nm. Such pockets depend much on the functional, and collisions that flip a spin would shorten their carriers' paths most. The resistivity rests on them too, and may be far too low. So the mean free path and the polarisation aren't among the values.", "Any mean free path isn't scaled to the converged plasma energies, and its convergence wasn't checked. With an eighth of the points on the mesh for the Fermi surface, the resistivity differs by up to 7%. For a spin that carries much of the current, the density of states on the mesh for the Fermi surface is 4% above the converged one, so λ is probably about as much too high. The phonons' own mesh wasn't refined. At q = (0, 0, 0.5) and q = (0.5, 0, 0.5) in the reciprocal axes of the cell that is given, where a distortion would double the primitive cell, the phonons are merely interpolated, so an instability there could be missed."]}, "run_times": {"this_property": ["PBEsol single point (20 atoms, 32 k-points, spin-polarised): 18 s on 4 vCPUs (Intel Xeon).", "PBEsol single point (20 atoms, 324 k-points, spin-polarised): 17 s on 16 vCPUs (AMD EPYC).", "PBEsol relaxation (20 atoms, 147 k-points, spin-polarised, 7 steps): 39 s on 16 vCPUs (Intel Xeon).", "PBEsol DFPT electron–phonon coupling with its ground state and Boltzmann resistivity (20 atoms, 108 k-points, 4-point q-mesh, 2,048-point fine k- and q-mesh, spin-polarised): 38 min on 60 vCPUs (Intel Xeon).", "Together these used 38 vCPU-hours."]}}